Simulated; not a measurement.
{"material": "TiSi₂ on H-terminated diamond(001)", "family": "contacts to diamond", "design": {"semiconductor": "diamond", "face": "(001)", "contact": "TiSi2", "termination": "H"}, "name": "TiSi₂ on H-terminated diamond(001)", "semiconductor": "diamond", "semiconductor_face": "(001)", "contact": "TiSi2", "contact_structure": "C54", "contact_space_group": "Fddd", "spin": "none, so any magnetic order is left out", "terminating_element": "H", "segregated_element": null, "method": "Periodic cells of alternating semiconductor and contact, each with two interfaces and its own orientation of the contact, which takes the strain. The learned potential PET-MAD chose each cell's endings and arrangement. Our DFT code then relaxed all but the semiconductor's middle in r²SCAN (PAW, 480 eV). A barrier joins r²SCAN's Fermi level to the bulk's HSE06 band edges through the electrostatic potential in that middle, with spin–orbit coupling in the valence edge. It and the interface energy are means of the cell's two interfaces. The interface energy is against the bulk semiconductor and the strained contact, whose strain energy is the learned potential's, at the chemical potentials given, which are in the middle of any range that is left free, and against the pure element for any added atoms. That with no reservoir has each cell at the potentials that favour it least, of those that the two crystals allow. A relaxation has settled once its forces are under 0.12 eV/Å and the next step promises under 0.03 eV, or once they are under 0.35 eV/Å and two steps have gained under 0.03 eV.", "check_against_measurements": {"summary": "This method failed its comparison with measurements on such contacts. Against published hole barriers of 38 contacts on bare or terminated diamond, it was 0.62 eV off (root mean square), and 0.31 eV too high on average. The difference between two contacts or terminations was 0.66 eV off, which ties with the 0.67 eV of predicting none. Compounds and interface energies are unchecked. That comparison came before terminated faces were made to keep their order, and a rerun of most of those cases was no better. The calculated gap is 5.30 eV, against a measured 5.47 (as quoted by Baumann and Nemanich, Journal of Applied Physics 83, 2072, 1998). So these values are this method's, and aren't known to be a real contact's.", "properties": {}}, "notes": ["with one cell, the barrier is that of the arrangement found, and another search could give a different one", "every interface is clean and at 0 K; the search lets the outer 3 to 4 Å of each crystal mix, which for a reactive metal can take up most or all of the contact, as that may be only 11 Å thick", "the search is short and can miss the lowest arrangement, and the barriers have no image lowering or band bending", "the k-mesh is shifted to leave out the zone's centre, so states at a band's very edge aren't sampled; a negative barrier means that the Fermi level lies in the band, and its size is rough", "VASP supplied the band edges' small steps from the k-mesh to the true extrema, and the spin–orbit shift", "each face has one terminating atom for each of its outer atoms, and the search favoured arrangements that keep that layer on it under the contact"], "caution": "Some of these results are doubtful; see the notes after them.", "electron_barrier_eV": 4.96, "hole_barrier_eV": 0.34, "hse06_band_gap_eV": 5.3, "interface_energy_J_per_m2": 1.88, "interface_energy_with_no_reservoir_J_per_m2": 1.94, "values_are": "means over the cells", "cells_without_a_result": 0, "barrier_standard_error_eV": 0.35, "barrier_standard_error_is": "from the difference between a cell's two interfaces", "chemical_potentials_against_the_elements_eV": {"C": 0.0, "Ti": -0.79, "Si": -0.4}, "cells": [{"contact_face": "(111)", "contact_strains_percent": [6.4, 5.8], "area_angstrom2": 50.7, "formula": "C144H16Si31Ti16", "electron_barrier_eV": 4.96, "hole_barrier_eV": 0.34, "interface_energy_J_per_m2": 1.88, "rough_electron_barriers_at_the_semiconductors_upper_and_lower_faces_from_the_field_in_its_middle_eV": [5.3, 4.61], "k_mesh": [6, 4, 1], "largest_force_eV_per_angstrom": 0.298, "relaxation_settled": true, "thickest_mixed_layer_angstrom": 0.0, "contact_atoms": 47, "contact_atoms_over_3.6_angstrom_from_the_semiconductors": 47, "structure_from_the_learned_potential": {"lattice_angstrom": [[-5.035, 0.0, 0.0], [-2.518, -10.071, 0.0], [2.629, 4.432, 35.545]], "species": ["Si", "Si", "Si", "Si", "Si", "Si", "Ti", "Ti", "Ti", "Ti", "Si", "Si", "H", "H", "H", "H", "H", "H", "H", "H", "C", "C", "C", "C", "C", "C", "C", "C", "C", "C", "C", "C", "C", "C", "C", "C", "C", "C", "C", "C", "C", "C", "C", "C", "C", "C", "C", "C", "C", "C", "C", "C", "C", "C", "C", "C", "C", "C", "C", "C", "C", "C", "C", "C", "C", "C", "C", "C", "C", "C", "C", "C", "C", "C", "C", "C", "C", "C", "C", "C", "C", "C", "C", "C", "C", "C", "C", "C", "C", "C", "C", "C", "C", "C", "C", "C", "C", "C", "C", "C", "C", "C", "C", "C", "C", "C", "C", "C", "C", "C", "C", "C", "C", "C", "C", "C", "C", "C", "C", "C", "C", "C", "C", "C", "C", "C", "C", "C", "C", "C", "C", "C", "C", "C", "C", "C", "C", "C", "C", "C", "C", "C", "C", "C", "C", "C", "C", "C", "C", "C", "C", "C", "C", "C", "C", "C", "C", "C", "C", "C", "C", "C", "C", "C", "H", "H", "H", "H", "H", "H", "H", "H", "Si", "Si", "Si", "Ti", "Ti", "Si", "Si", "Ti", "Ti", "Si", "Si", "Si", "Si", "Si", "Si", "Si", "Si", "Ti", "Ti", "Ti", "Ti", "Si", "Si", "Si", "Si", "Si", "Si", "Si", "Si", "Ti", "Ti", "Ti", "Ti", "Si", "Si"], "cartesian_positions_angstrom": [[-0.66, -0.936, -14.012], [-1.92, -5.972, -14.012], [-1.707, -3.324, -13.807], [-2.97, -8.361, -13.81], [-4.319, -5.272, -12.639], [-3.056, -0.236, -12.644], [-5.532, -7.66, -12.563], [-4.274, -2.623, -12.557], [-3.088, -9.727, -11.7], [-1.828, -4.691, -11.7], [-1.685, -2.078, -11.576], [-2.949, -7.108, -11.586], [-3.773, -5.022, -8.941], [-6.278, -10.065, -8.941], [-3.77, -2.531, -8.935], [-3.762, -10.048, -8.938], [-1.26, -5.024, -8.94], [-6.3, -7.566, -8.927], [-1.25, -2.532, -8.934], [-3.769, -7.561, -8.936], [-3.769, -4.584, -7.934], [-6.291, -8.003, -7.926], [-3.768, -2.965, -7.93], [-6.285, -9.62, -7.938], [-3.772, -7.997, -7.934], [-1.256, -4.574, -7.931], [-3.765, -9.611, -7.926], [-1.248, -2.961, -7.928], [-5.031, -4.938, -7.128], [-2.508, -2.61, -7.121], [-2.512, -4.942, -7.125], [-5.027, -2.61, -7.118], [-5.029, -7.643, -7.127], [-5.03, -9.973, -7.126], [-2.506, -9.978, -7.128], [-2.514, -7.649, -7.12], [-5.03, -6.294, -6.32], [-2.514, -1.256, -6.315], [-2.514, -6.296, -6.314], [-5.03, -1.258, -6.309], [-2.515, -3.776, -6.138], [-5.037, -3.776, -6.135], [-5.031, -8.807, -6.139], [-2.52, -8.814, -6.136], [-3.77, -1.257, -5.385], [-1.257, -1.257, -5.383], [-3.774, -6.291, -5.389], [-6.287, -6.298, -5.388], [-3.774, -3.777, -5.287], [-1.259, -3.779, -5.283], [-3.777, -8.811, -5.286], [-6.293, -8.814, -5.292], [-6.293, -5.05, -4.446], [-3.776, -5.046, -4.448], [-3.778, -2.506, -4.448], [-1.259, -2.508, -4.446], [-3.776, -0.011, -4.447], [-1.258, -0.006, -4.447], [-3.776, -7.54, -4.45], [-6.295, -7.548, -4.448], [-5.036, -10.071, -3.561], [-5.036, -7.553, -3.561], [-5.036, -5.036, -3.561], [-2.518, -10.071, -3.561], [-2.518, -7.553, -3.561], [-2.518, -5.036, -3.561], [-2.518, -2.518, -3.561], [-5.036, -2.518, -3.561], [-5.036, -8.812, -2.67], [-5.036, -6.294, -2.67], [-5.036, -3.777, -2.67], [-2.518, -8.812, -2.67], [-2.518, -6.294, -2.67], [-2.518, -3.777, -2.67], [-2.518, -1.259, -2.67], [-5.036, -1.259, -2.67], [-1.259, -1.259, -1.78], [-3.777, -8.812, -1.78], [-3.777, -6.294, -1.78], [-3.777, -1.259, -1.78], [-6.294, -8.812, -1.78], [-6.294, -6.294, -1.78], [-1.259, -3.777, -1.78], [-3.777, -3.777, -1.78], [-3.777, -10.071, -0.89], [-3.777, -7.553, -0.89], [-3.777, -5.036, -0.89], [-3.777, 0.0, -0.89], [-6.294, -7.553, -0.89], [-6.294, -5.036, -0.89], [-1.259, -2.518, -0.89], [-3.777, -2.518, -0.89], [-5.036, -2.518, 0.0], [-2.518, -10.071, 0.0], [-2.518, -7.553, 0.0], [-2.518, -2.518, 0.0], [-5.036, -10.071, 0.0], [-5.036, -7.553, 0.0], [-5.036, -5.036, 0.0], [-2.518, -5.036, 0.0], [-5.036, -1.259, 0.89], [-2.518, -8.812, 0.89], [-2.518, -6.294, 0.89], [-2.518, -1.259, 0.89], [-5.036, -8.812, 0.89], [-5.036, -6.294, 0.89], [-5.036, -3.777, 0.89], [-2.518, -3.777, 0.89], [-3.777, -3.777, 1.78], [-3.777, -1.259, 1.78], [-6.294, -8.812, 1.78], [-1.259, -3.777, 1.78], [-1.259, -1.259, 1.78], [-3.777, -8.812, 1.78], [-3.777, -6.294, 1.78], [-6.294, -6.294, 1.78], [-3.777, -2.518, 2.67], [-6.294, -10.071, 2.67], [-6.294, -7.553, 2.67], [-1.259, -2.518, 2.67], [-3.777, -10.071, 2.67], [-3.777, -7.553, 2.67], [-3.777, -5.036, 2.67], [-1.259, -5.036, 2.67], [-2.518, -5.036, 3.561], [-2.518, -2.518, 3.561], [-5.036, -10.071, 3.561], [-5.036, -5.036, 3.561], [-5.036, -2.518, 3.561], [-2.518, -10.071, 3.561], [-2.518, -7.553, 3.561], [-5.036, -7.553, 3.561], [-5.036, -3.776, 4.405], [-2.514, -3.776, 4.408], [-5.029, -8.811, 4.404], [-2.518, -8.811, 4.403], [-5.041, -6.297, 4.496], [-2.521, -6.294, 4.496], [-2.516, -1.259, 4.498], [-5.032, -1.26, 4.499], [-3.776, -3.78, 5.257], [-6.291, -8.809, 5.247], [-1.257, -3.779, 5.262], [-3.774, -8.814, 5.256], [-3.782, -6.296, 5.423], [-1.256, -1.263, 5.429], [-6.299, -6.292, 5.424], [-3.773, -1.256, 5.43], [-3.785, -4.946, 6.245], [-6.287, -9.97, 6.239], [-1.267, -4.944, 6.248], [-3.774, -2.612, 6.241], [-6.302, -7.647, 6.237], [-3.781, -7.649, 6.239], [-3.775, -9.979, 6.241], [-1.263, -2.614, 6.249], [-2.515, -9.622, 7.044], [-5.035, -2.97, 7.048], [-5.043, -4.586, 7.051], [-5.04, -7.997, 7.049], [-2.524, -8.004, 7.051], [-2.527, -4.588, 7.05], [-5.029, -9.615, 7.053], [-2.521, -2.97, 7.062], [-5.036, -2.527, 8.046], [-2.513, -10.064, 8.041], [-5.047, -5.022, 8.052], [-5.025, -10.051, 8.053], [-2.523, -2.528, 8.061], [-5.038, -7.576, 8.058], [-2.526, -7.576, 8.054], [-2.528, -5.02, 8.052], [-4.599, -1.245, 10.69], [-3.021, -9.176, 11.113], [-1.76, -3.889, 11.299], [-5.526, -9.064, 12.079], [-4.286, -3.905, 12.099], [-2.872, -1.631, 12.131], [-4.441, -6.603, 12.166], [-1.842, -5.992, 13.095], [-0.522, -1.032, 13.164], [-3.043, -8.385, 13.394], [-1.71, -3.386, 13.587], [-3.14, -0.262, 14.342], [-4.349, -5.289, 14.327], [-4.136, -2.711, 14.565], [-5.427, -7.744, 14.506], [-2.909, -9.765, 15.5], [-1.641, -4.784, 15.55], [-2.949, -7.073, 15.727], [-1.702, -2.02, 15.762], [-4.273, -4.138, 16.761], [-5.528, -9.154, 16.741], [-4.324, -1.433, 17.033], [-5.553, -6.493, 17.034], [-3.074, -8.46, 17.946], [-1.822, -3.431, 17.96], [-1.605, -0.79, 18.184], [-2.857, -5.838, 18.183], [-5.389, -7.858, 19.101], [-4.133, -2.812, 19.095], [-5.447, -5.152, 19.348], [-6.711, -10.181, 19.352], [-1.762, -2.165, 20.402], [-3.016, -7.203, 20.398], [-4.298, -9.569, 20.656], [-3.044, -4.535, 20.654]]}, "structure_relaxed_in_r2scan": {"lattice_angstrom": [[-5.035, 0.0, 0.0], [-2.518, -10.071, 0.0], [2.59, 4.568, 35.534]], "species": ["Si", "Si", "Si", "Si", "Si", "Si", "Ti", "Ti", "Ti", "Ti", "Si", "Si", "H", "H", "H", "H", "H", "H", "H", "H", "C", "C", "C", "C", "C", "C", "C", "C", "C", "C", "C", "C", "C", "C", "C", "C", "C", "C", "C", "C", "C", "C", "C", "C", "C", "C", "C", "C", "C", "C", "C", "C", "C", "C", "C", "C", "C", "C", "C", "C", "C", "C", "C", "C", "C", "C", "C", "C", "C", "C", "C", "C", "C", "C", "C", "C", "C", "C", "C", "C", "C", "C", "C", "C", "C", "C", "C", "C", "C", "C", "C", "C", "C", "C", "C", "C", "C", "C", "C", "C", "C", "C", "C", "C", "C", "C", "C", "C", "C", "C", "C", "C", "C", "C", "C", "C", "C", "C", "C", "C", "C", "C", "C", "C", "C", "C", "C", "C", "C", "C", "C", "C", "C", "C", "C", "C", "C", "C", "C", "C", "C", "C", "C", "C", "C", "C", "C", "C", "C", "C", "C", "C", "C", "C", "C", "C", "C", "C", "C", "C", "C", "C", "C", "C", "H", "H", "H", "H", "H", "H", "H", "H", "Si", "Si", "Si", "Ti", "Ti", "Si", "Si", "Ti", "Ti", "Si", "Si", "Si", "Si", "Si", "Si", "Si", "Si", "Ti", "Ti", "Ti", "Ti", "Si", "Si", "Si", "Si", "Si", "Si", "Si", "Si", "Ti", "Ti", "Ti", "Ti", "Si", "Si"], "cartesian_positions_angstrom": [[-0.577, -0.98, -13.985], [-1.839, -6.008, -13.977], [-1.689, -3.385, -13.819], [-2.948, -8.413, -13.819], [-4.35, -5.234, -12.483], [-3.096, -0.198, -12.493], [-5.49, -7.664, -12.544], [-4.234, -2.629, -12.543], [-3.08, -9.67, -11.659], [-1.814, -4.634, -11.654], [-1.675, -2.024, -11.688], [-2.928, -7.064, -11.681], [-3.782, -5.019, -8.955], [-6.294, -10.057, -8.955], [-3.783, -2.536, -8.956], [-3.783, -10.066, -8.955], [-1.257, -5.027, -8.956], [-6.296, -7.57, -8.95], [-1.265, -2.528, -8.95], [-3.782, -7.565, -8.947], [-3.78, -4.586, -7.946], [-6.291, -8.001, -7.946], [-3.779, -2.964, -7.95], [-6.297, -9.622, -7.948], [-3.782, -7.994, -7.94], [-1.258, -4.581, -7.946], [-3.779, -9.618, -7.946], [-1.264, -2.956, -7.944], [-5.036, -4.946, -7.137], [-2.524, -2.608, -7.132], [-2.519, -4.943, -7.14], [-5.037, -2.607, -7.134], [-5.038, -7.641, -7.129], [-5.04, -9.983, -7.139], [-2.521, -9.98, -7.14], [-2.516, -7.643, -7.139], [-5.035, -6.293, -6.323], [-2.519, -1.259, -6.323], [-2.518, -6.295, -6.328], [-5.04, -1.258, -6.321], [-2.513, -3.777, -6.146], [-5.031, -3.777, -6.15], [-5.029, -8.813, -6.149], [-2.51, -8.81, -6.149], [-3.778, -1.257, -5.391], [-1.263, -1.26, -5.391], [-3.776, -6.294, -5.394], [-6.295, -6.29, -5.397], [-3.773, -3.774, -5.299], [-1.253, -3.772, -5.294], [-3.771, -8.819, -5.295], [-6.287, -8.815, -5.296], [-6.294, -5.042, -4.452], [-3.776, -5.041, -4.455], [-3.777, -2.51, -4.45], [-1.259, -2.506, -4.446], [-3.776, -0.008, -4.447], [-1.258, -0.014, -4.446], [-3.776, -7.547, -4.454], [-6.295, -7.543, -4.454], [-5.036, -10.071, -3.561], [-5.036, -7.553, -3.561], [-5.036, -5.036, -3.561], [-2.518, -10.071, -3.561], [-2.518, -7.553, -3.561], [-2.518, -5.036, -3.561], [-2.518, -2.518, -3.561], [-5.036, -2.518, -3.561], [-5.036, -8.812, -2.67], [-5.036, -6.294, -2.67], [-5.036, -3.777, -2.67], [-2.518, -8.812, -2.67], [-2.518, -6.294, -2.67], [-2.518, -3.777, -2.67], [-2.518, -1.259, -2.67], [-5.036, -1.259, -2.67], [-1.259, -1.259, -1.78], [-3.777, -8.812, -1.78], [-3.777, -6.294, -1.78], [-3.777, -1.259, -1.78], [-6.294, -8.812, -1.78], [-6.294, -6.294, -1.78], [-1.259, -3.777, -1.78], [-3.777, -3.777, -1.78], [-3.777, -10.071, -0.89], [-3.777, -7.553, -0.89], [-3.777, -5.036, -0.89], [-3.777, 0.0, -0.89], [-6.294, -7.553, -0.89], [-6.294, -5.036, -0.89], [-1.259, -2.518, -0.89], [-3.777, -2.518, -0.89], [-5.036, -2.518, 0.0], [-2.518, -10.071, 0.0], [-2.518, -7.553, 0.0], [-2.518, -2.518, 0.0], [-5.036, -10.071, 0.0], [-5.036, -7.553, 0.0], [-5.036, -5.036, 0.0], [-2.518, -5.036, 0.0], [-5.036, -1.259, 0.89], [-2.518, -8.812, 0.89], [-2.518, -6.294, 0.89], [-2.518, -1.259, 0.89], [-5.036, -8.812, 0.89], [-5.036, -6.294, 0.89], [-5.036, -3.777, 0.89], [-2.518, -3.777, 0.89], [-3.777, -3.777, 1.78], [-3.777, -1.259, 1.78], [-6.294, -8.812, 1.78], [-1.259, -3.777, 1.78], [-1.259, -1.259, 1.78], [-3.777, -8.812, 1.78], [-3.777, -6.294, 1.78], [-6.294, -6.294, 1.78], [-3.777, -2.518, 2.67], [-6.294, -10.071, 2.67], [-6.294, -7.553, 2.67], [-1.259, -2.518, 2.67], [-3.777, -10.071, 2.67], [-3.777, -7.553, 2.67], [-3.777, -5.036, 2.67], [-1.259, -5.036, 2.67], [-2.518, -5.036, 3.561], [-2.518, -2.518, 3.561], [-5.036, -10.071, 3.561], [-5.036, -5.036, 3.561], [-5.036, -2.518, 3.561], [-2.518, -10.071, 3.561], [-2.518, -7.553, 3.561], [-5.036, -7.553, 3.561], [-5.033, -3.776, 4.409], [-2.518, -3.776, 4.405], [-5.031, -8.812, 4.408], [-2.51, -8.812, 4.41], [-5.03, -6.294, 4.502], [-2.514, -6.294, 4.503], [-2.518, -1.26, 4.502], [-5.036, -1.259, 4.497], [-3.773, -3.777, 5.258], [-6.286, -8.816, 5.263], [-1.261, -3.779, 5.255], [-3.772, -8.813, 5.257], [-3.773, -6.295, 5.435], [-1.258, -1.258, 5.427], [-6.289, -6.297, 5.431], [-3.78, -1.262, 5.427], [-3.769, -4.942, 6.248], [-6.296, -9.986, 6.247], [-1.254, -4.944, 6.244], [-3.776, -2.611, 6.245], [-6.286, -7.646, 6.249], [-3.773, -7.648, 6.247], [-3.775, -9.98, 6.243], [-1.259, -2.612, 6.239], [-2.519, -9.623, 7.054], [-5.037, -2.97, 7.053], [-5.031, -4.59, 7.055], [-5.029, -8.008, 7.061], [-2.512, -8.003, 7.054], [-2.51, -4.586, 7.058], [-5.036, -9.63, 7.055], [-2.516, -2.964, 7.058], [-5.036, -2.536, 8.056], [-2.517, -10.056, 8.056], [-5.031, -5.018, 8.061], [-5.04, -10.058, 8.06], [-2.518, -2.537, 8.064], [-5.031, -7.579, 8.066], [-2.511, -7.575, 8.06], [-2.511, -5.02, 8.061], [-4.491, -1.141, 10.61], [-3.03, -9.196, 11.12], [-1.712, -3.905, 11.312], [-5.522, -9.173, 12.102], [-4.256, -4.017, 12.155], [-2.892, -1.734, 12.127], [-4.374, -6.737, 12.329], [-1.834, -5.995, 13.089], [-0.525, -1.085, 13.121], [-2.909, -8.486, 13.398], [-1.7, -3.418, 13.616], [-3.117, -0.319, 14.371], [-4.333, -5.273, 14.395], [-4.128, -2.716, 14.571], [-5.48, -7.786, 14.517], [-2.966, -9.783, 15.521], [-1.673, -4.786, 15.595], [-2.941, -7.093, 15.731], [-1.692, -2.04, 15.791], [-4.283, -4.111, 16.777], [-5.546, -9.139, 16.735], [-4.306, -1.419, 17.039], [-5.525, -6.477, 17.036], [-3.057, -8.438, 17.967], [-1.812, -3.413, 17.998], [-1.621, -0.748, 18.208], [-2.868, -5.803, 18.2], [-5.401, -7.827, 19.108], [-4.146, -2.769, 19.114], [-5.419, -5.126, 19.366], [-6.684, -10.156, 19.367], [-1.785, -2.07, 20.442], [-3.038, -7.113, 20.436], [-4.291, -9.487, 20.704], [-3.034, -4.456, 20.71]]}}], "notes_on_the_results": {"notes": ["at hole barriers under 0.59 eV the Fermi level is inside r²SCAN's own valence band, whose holes may hold the barrier up", "the search could add or remove atoms at the chemical potentials given, as if from a reservoir, and the interface energy includes what that gained; had the two crystals been their only source, with pure elements left over, the same cells would give 1.94 J/m², or less if those elements reacted in turn"]}, "run_times": ["structure search with the learned potential PET-MAD (207 atoms): 1,888 s on 16 vCPUs (AMD EPYC).", "r²SCAN relaxation in our DFT code (207 atoms): 261 s on 16 vCPUs (AMD EPYC).", "r²SCAN single point in our DFT code (207 atoms): 418 s on 16 vCPUs (AMD EPYC)."]}